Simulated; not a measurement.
{"formula": "LaRuZn2", "space_group": "P2_1/m", "property": "Mössbauer parameters", "of": {"nucleus": "99Ru"}, "method": {"name": "r²SCAN", "program": "dft", "known_error": "In our tests its isomer shifts missed 11 measured ones by 0.06 mm/s on average, of a range of 1.9."}, "notes": ["The parameters are for atoms at rest. Velocities are for the γ ray of 89.4 keV. The coupling is eQVzz, for the excited level's tabulated quadrupole moment Q of +231 mb (Stone, IAEA, INDC(NDS)-0833, 2021).", "The isomer shift is against Ru metal, from the density at the nucleus by a straight line that is fitted to the measured shifts of 11 sites. Four of those are complex ions, which we calculated in salts of our own choice. We haven't compared this nucleus's calculated couplings with measured ones."], "caution": "The crystal's structure or ground state is in some doubt; see the notes after the results.", "structure": {"cell": {"a": 4.524, "b": 6.855, "c": 5.222, "beta": 108.56}, "sites": [["La", "2e", 0.0342, 0.25, 0.1312], ["Ru", "2e", 0.8674, 0.25, 0.6012], ["Zn", "4f", 0.3985, 0.0583, 0.6976]], "relaxed_in": "r²SCAN", "starting_structure": "a calculated one from the Open Quantum Materials Database"}, "values": {"sites": {"Ru": {"isomer_shift_mm_per_s": -0.29, "quadrupole_coupling_mm_per_s": 1.08, "Vzz_1e21_V_per_m2": 13.9, "asymmetry": 0.2, "Vzz_axis": "towards a neighbouring La"}}}, "ground_state": {"method": "r²SCAN", "program": "dft", "energy_above_hull_meV_per_atom": 46, "magnetic_order": "none"}, "notes_on_the_results": {"notes": ["By Löwdin's projections, Ru's d orbitals hold 7.80 electrons, and dxy + dx²−y² − (dxz + dyz)/2 − dz² is +0.07, with z along the axis of Vzz. These counts move charge from anions to cations, so they compare only between sites with like neighbours, and to about 0.03 electron. A positive imbalance makes Vzz more positive, but uneven p orbitals, which aren't counted, often outweigh it.", "The remaining notes are on the crystal's structure and ground state.", "The crystal lies 46 meV per atom above another structure of this formula, one built by analogy with a form of Ca₂LaRu, in space group Pnma."]}, "run_times": {"this_property": ["r²SCAN single point with electric field gradients, 2 runs (8 atoms): 33 s (1,188 k-points) and 56 s (2,700 k-points) on 16 vCPUs (Intel Xeon).", "r²SCAN single point (8 atoms, 560 k-points): 20 s on 16 vCPUs (Intel Xeon).", "Together these used 29 vCPU-minutes."]}}